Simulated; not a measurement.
{"material": "Ni₃Ge on ZnS(110)", "family": "metallic compounds on III–V and II–VI semiconductors", "design": {"semiconductor": "ZnS", "face": "(110)", "contact": "Ni3Ge"}, "name": "Ni₃Ge on ZnS(110)", "semiconductor": "ZnS", "semiconductor_face": "(110)", "contact": "Ni3Ge", "contact_structure": "Cu₃Au type", "contact_space_group": "Pm-3m", "spin": "none, so any magnetic order is left out", "terminating_element": null, "segregated_element": null, "method": "Periodic cells of alternating semiconductor and contact, each with two interfaces and its own orientation of the contact, which takes the strain. The learned potential PET-MAD chose each cell's endings and arrangement. Our DFT code then relaxed all but the semiconductor's middle in r²SCAN (PAW, 480 eV). A barrier joins r²SCAN's Fermi level to the bulk's HSE06 band edges through the electrostatic potential in that middle, with spin–orbit coupling in the valence edge. It and the interface energy are means of the cell's two interfaces. The interface energy is against the bulk semiconductor and the strained contact, whose strain energy is the learned potential's, at the chemical potentials given, which are in the middle of any range that is left free, and against the pure element for any added atoms. That with no reservoir has each cell at the potentials that favour it least, of those that the two crystals allow. A relaxation has settled once its forces are under 0.12 eV/Å and the next step promises under 0.03 eV, or once they are under 0.35 eV/Å and two steps have gained under 0.03 eV.", "check_against_measurements": {"summary": "This method failed its comparison with measurements on such contacts. Against 47 published barriers of cleanly laid contacts on III–V crystals, nearly all pure metals and two on an antimony-covered face, it was 0.30 eV off (root mean square), and 0.19 eV too low on average. The difference between two contacts on one crystal was 0.22 eV off, which is worse than the 0.17 eV of predicting none, though the difference between two semiconductors under one metal did beat that. These compounds, the ordered alloys and interface energies are unchecked. So these values are this method's, and aren't known to be a real contact's.", "properties": {}}, "notes": ["with one cell, the barrier is that of the arrangement found, and another search could give a different one", "every interface is clean and at 0 K; the search lets the outer 3 to 4 Å of each crystal mix, which for a reactive metal can take up most or all of the contact, as that may be only 11 Å thick", "the search is short and can miss the lowest arrangement, and the barriers have no image lowering or band bending", "the k-mesh is shifted to leave out the zone's centre, so states at a band's very edge aren't sampled; a negative barrier means that the Fermi level lies in the band, and its size is rough", "VASP supplied the band edges' small steps from the k-mesh to the true extrema, and the spin–orbit shift", "the comparison with measurements above has no II–VI crystal; in a separate one, electron barriers on ZnS, ZnTe and CdTe were nearly 0.4 eV too low"], "caution": "Some of these results are doubtful; see the notes after them.", "electron_barrier_eV": 1.35, "hole_barrier_eV": 2.0, "hse06_band_gap_eV": 3.36, "interface_energy_J_per_m2": 1.6, "interface_energy_with_no_reservoir_J_per_m2": 2.14, "values_are": "means over the cells", "cells_without_a_result": 0, "barrier_standard_error_eV": 0.14, "barrier_standard_error_is": "from the 0.14 eV by which such a contact's cells usually scatter", "chemical_potentials_against_the_elements_eV": {"Zn": -0.98, "S": -0.98, "Ni": -0.16, "Ge": -0.49}, "cells": [{"contact_face": "(210)", "contact_strains_percent": [1.7, -3.5], "area_angstrom2": 82.1, "formula": "Ge21Ni67S53Zn48", "electron_barrier_eV": 1.35, "hole_barrier_eV": 2.0, "interface_energy_J_per_m2": 1.6, "k_mesh": [4, 4, 1], "largest_force_eV_per_angstrom": 0.062, "relaxation_settled": true, "thickest_mixed_layer_angstrom": 0.0, "contact_atoms": 88, "contact_atoms_over_3.6_angstrom_from_the_semiconductors": 48, "structure_from_the_learned_potential": {"lattice_angstrom": [[7.62, 0.0, 0.0], [0.0, 10.776, 0.0], [-2.891, -5.015, 35.911]], "species": ["Ni", "Ni", "Ni", "Ni", "Ni", "Ni", "Ge", "Ni", "Ni", "Ge", "Ni", "Ge", "Ni", "Ni", "Ni", "Ni", "Ni", "Ni", "Ge", "Ge", "Ge", "Ni", "Ni", "Ni", "Ni", "Ni", "Ni", "S", "Ni", "S", "S", "S", "S", "S", "S", "Zn", "S", "Zn", "Zn", "Zn", "Zn", "Zn", "Zn", "Zn", "S", "S", "S", "S", "S", "S", "S", "S", "Zn", "Zn", "Zn", "Zn", "S", "S", "S", "S", "Zn", "Zn", "Zn", "Zn", "S", "S", "S", "S", "Zn", "Zn", "Zn", "Zn", "S", "S", "S", "S", "Zn", "Zn", "Zn", "Zn", "S", "S", "S", "S", "Zn", "Zn", "Zn", "Zn", "S", "S", "S", "S", "Zn", "Zn", "Zn", "Zn", "S", "S", "S", "S", "Zn", "Zn", "Zn", "Zn", "S", "S", "S", "Zn", "S", "Zn", "Zn", "Zn", "Zn", "Zn", "S", "Zn", "Zn", "S", "S", "S", "S", "Zn", "S", "Zn", "S", "Zn", "S", "Zn", "Ni", "S", "Ni", "Ni", "Ni", "Ni", "Ni", "Ni", "Ge", "Ge", "Ni", "Ni", "Ge", "Ni", "Ni", "Ni", "Ni", "Ni", "Ni", "Ge", "Ge", "Ge", "Ni", "Ni", "Ni", "Ni", "Ni", "Ni", "Ni", "Ni", "Ni", "Ge", "Ge", "Ge", "Ni", "Ni", "Ni", "Ni", "Ni", "Ni", "Ni", "Ni", "Ni", "Ge", "Ge", "Ge", "Ni", "Ni", "Ni", "Ni", "Ni", "Ni", "Ni", "Ni", "Ni", "Ge", "Ge", "Ge", "Ni", "Ni", "Ni"], "cartesian_positions_angstrom": [[3.37, 3.862, -14.905], [7.193, 2.061, -14.941], [7.16, 5.628, -14.94], [7.204, 9.228, -14.923], [3.304, 7.37, -14.795], [3.345, 0.31, -14.78], [1.868, 9.212, -14.128], [5.647, 0.234, -14.145], [5.616, 7.401, -14.144], [1.837, 5.607, -14.085], [5.638, 3.874, -14.112], [1.855, 2.086, -14.039], [0.388, 7.438, -13.39], [4.152, 9.174, -13.302], [0.326, 3.825, -13.212], [0.359, 0.391, -13.187], [4.001, 5.562, -13.07], [4.004, 2.186, -13.028], [6.35, 1.968, -12.77], [6.505, 9.222, -12.69], [6.426, 5.793, -12.638], [2.583, 10.791, -12.308], [1.106, 5.768, -11.768], [2.156, 8.135, -11.799], [5.116, 0.254, -11.721], [5.179, 7.587, -11.64], [1.869, 2.4, -11.608], [3.626, 3.953, -11.588], [5.782, 3.788, -11.514], [0.76, 9.851, -11.362], [3.872, 9.31, -11.08], [0.31, 3.836, -11.016], [1.936, 6.799, -9.815], [5.769, 1.321, -9.63], [5.651, 6.782, -9.588], [3.801, 5.35, -9.576], [2.003, 1.47, -9.514], [7.596, 5.574, -9.343], [0.112, 10.928, -9.327], [3.836, 10.917, -9.23], [1.892, 8.057, -7.71], [5.713, 2.704, -7.688], [5.687, 8.082, -7.652], [1.922, 2.766, -7.612], [3.833, 4.077, -7.646], [7.62, 9.397, -7.621], [7.611, 4.077, -7.59], [3.784, 9.395, -7.537], [5.719, 6.752, -5.727], [5.717, 1.36, -5.757], [1.908, 6.738, -5.767], [1.895, 1.368, -5.731], [0.001, -0.006, -5.71], [-0.003, 5.404, -5.678], [3.801, 0.024, -5.672], [3.822, 5.397, -5.711], [0.0, 9.429, -3.81], [0.0, 4.041, -3.81], [3.81, 9.429, -3.81], [3.81, 4.041, -3.81], [1.905, 2.694, -3.81], [1.905, 8.082, -3.81], [5.715, 2.694, -3.81], [5.715, 8.082, -3.81], [1.905, 1.347, -1.905], [1.905, 6.735, -1.905], [5.715, 1.347, -1.905], [5.715, 6.735, -1.905], [3.81, 5.388, -1.905], [3.81, 0.0, -1.905], [7.62, 5.388, -1.905], [7.62, 0.0, -1.905], [3.81, 4.041, 0.0], [3.81, 9.429, 0.0], [0.0, 4.041, 0.0], [0.0, 9.429, 0.0], [5.715, 8.082, 0.0], [5.715, 2.694, 0.0], [1.905, 8.082, 0.0], [1.905, 2.694, 0.0], [5.715, 6.735, 1.905], [5.715, 1.347, 1.905], [1.905, 6.735, 1.905], [1.905, 1.347, 1.905], [0.0, 0.0, 1.905], [0.0, 5.388, 1.905], [3.81, 0.0, 1.905], [3.81, 5.388, 1.905], [0.0, 9.429, 3.81], [0.0, 4.041, 3.81], [3.81, 9.429, 3.81], [3.81, 4.041, 3.81], [1.905, 2.694, 3.81], [1.905, 8.082, 3.81], [5.715, 2.694, 3.81], [5.715, 8.082, 3.81], [1.92, 1.389, 5.77], [1.919, 6.717, 5.725], [5.698, 1.375, 5.726], [5.708, 6.689, 5.675], [3.8, 5.34, 5.758], [3.798, 0.008, 5.718], [0.018, 5.372, 5.717], [0.009, 0.063, 5.651], [0.004, 9.416, 7.467], [0.02, 4.013, 7.634], [3.797, 9.427, 7.633], [5.71, 8.111, 7.501], [3.8, 4.059, 7.76], [5.706, 2.721, 7.639], [1.889, 8.072, 7.627], [1.927, 2.67, 7.755], [0.095, 10.788, 9.284], [0.051, 5.433, 9.435], [5.723, 6.747, 9.37], [3.725, 5.593, 9.538], [3.789, 10.768, 9.522], [5.765, 1.266, 9.463], [1.843, 6.854, 9.602], [1.926, 1.327, 9.721], [0.131, 9.324, 11.06], [5.824, 8.171, 11.177], [7.47, 4.369, 11.544], [6.114, 2.176, 11.519], [3.854, 9.592, 11.718], [1.713, 7.687, 12.014], [3.72, 5.671, 12.042], [1.674, 0.909, 12.187], [5.812, 5.735, 12.373], [3.967, 2.642, 12.347], [4.23, 7.692, 12.934], [4.234, 0.57, 13.022], [0.409, 5.856, 13.137], [0.198, 2.636, 13.122], [0.206, 9.632, 13.184], [2.65, 9.562, 13.709], [6.498, 0.667, 13.842], [6.504, 7.694, 13.862], [2.65, 5.938, 13.88], [2.572, 2.457, 13.948], [6.46, 4.286, 14.153], [4.976, 2.503, 14.444], [5.025, 9.544, 14.561], [1.147, 7.774, 14.561], [1.126, 0.639, 14.605], [4.937, 6.022, 14.727], [1.148, 4.217, 14.805], [3.431, 7.828, 15.385], [3.431, 0.606, 15.38], [3.43, 4.21, 15.45], [7.261, 9.596, 15.492], [7.217, 2.401, 15.49], [7.259, 6.048, 15.536], [5.704, 0.612, 16.175], [1.952, 9.597, 16.151], [5.734, 7.826, 16.256], [1.944, 6.054, 16.263], [5.694, 4.217, 16.339], [1.887, 2.381, 16.293], [0.421, 7.826, 17.055], [0.4, 0.602, 17.031], [0.409, 4.221, 17.108], [4.217, 6.038, 17.063], [4.213, 9.607, 16.998], [4.208, 2.39, 16.969], [6.512, 6.028, 17.894], [6.487, 9.613, 17.86], [6.508, 2.398, 17.838], [2.708, 7.822, 17.833], [2.699, 0.612, 17.824], [2.714, 4.214, 17.818], [5.007, 7.821, 18.619], [4.997, 0.615, 18.594], [5.004, 4.218, 18.645], [1.198, 6.019, 18.672], [1.188, 9.602, 18.584], [1.184, 2.423, 18.678], [3.503, 6.01, 19.42], [3.484, 9.601, 19.407], [3.496, 2.42, 19.388], [7.298, 7.822, 19.47], [7.3, 0.616, 19.43], [7.308, 4.22, 19.474], [1.965, 7.821, 20.247], [1.961, 0.625, 20.222], [1.969, 4.208, 20.215], [5.805, 6.024, 20.289], [5.792, 9.618, 20.282], [5.793, 2.398, 20.184]]}, "structure_relaxed_in_r2scan": {"lattice_angstrom": [[7.62, 0.0, 0.0], [0.0, 10.776, 0.0], [-2.892, -5.006, 35.919]], "species": ["Ni", "Ni", "Ni", "Ni", "Ni", "Ni", "Ge", "Ni", "Ni", "Ge", "Ni", "Ge", "Ni", "Ni", "Ni", "Ni", "Ni", "Ni", "Ge", "Ge", "Ge", "Ni", "Ni", "Ni", "Ni", "Ni", "Ni", "S", "Ni", "S", "S", "S", "S", "S", "S", "Zn", "S", "Zn", "Zn", "Zn", "Zn", "Zn", "Zn", "Zn", "S", "S", "S", "S", "S", "S", "S", "S", "Zn", "Zn", "Zn", "Zn", "S", "S", "S", "S", "Zn", "Zn", "Zn", "Zn", "S", "S", "S", "S", "Zn", "Zn", "Zn", "Zn", "S", "S", "S", "S", "Zn", "Zn", "Zn", "Zn", "S", "S", "S", "S", "Zn", "Zn", "Zn", "Zn", "S", "S", "S", "S", "Zn", "Zn", "Zn", "Zn", "S", "S", "S", "S", "Zn", "Zn", "Zn", "Zn", "S", "S", "S", "Zn", "S", "Zn", "Zn", "Zn", "Zn", "Zn", "S", "Zn", "Zn", "S", "S", "S", "S", "Zn", "S", "Zn", "S", "Zn", "S", "Zn", "Ni", "S", "Ni", "Ni", "Ni", "Ni", "Ni", "Ni", "Ge", "Ge", "Ni", "Ni", "Ge", "Ni", "Ni", "Ni", "Ni", "Ni", "Ni", "Ge", "Ge", "Ge", "Ni", "Ni", "Ni", "Ni", "Ni", "Ni", "Ni", "Ni", "Ni", "Ge", "Ge", "Ge", "Ni", "Ni", "Ni", "Ni", "Ni", "Ni", "Ni", "Ni", "Ni", "Ge", "Ge", "Ge", "Ni", "Ni", "Ni", "Ni", "Ni", "Ni", "Ni", "Ni", "Ni", "Ge", "Ge", "Ge", "Ni", "Ni", "Ni"], "cartesian_positions_angstrom": [[3.366, 3.856, -14.897], [7.194, 2.052, -14.934], [7.176, 5.615, -14.946], [7.21, 9.226, -14.924], [3.31, 7.349, -14.808], [3.348, 0.324, -14.784], [1.881, 9.203, -14.138], [5.642, 0.214, -14.146], [5.622, 7.406, -14.152], [1.838, 5.612, -14.078], [5.651, 3.861, -14.143], [1.85, 2.075, -14.033], [0.402, 7.441, -13.407], [4.134, 9.162, -13.316], [0.32, 3.821, -13.193], [0.351, 0.35, -13.231], [4.014, 5.577, -13.086], [3.987, 2.202, -13.016], [6.346, 1.957, -12.768], [6.492, 9.194, -12.677], [6.443, 5.838, -12.644], [2.576, 10.81, -12.332], [1.096, 5.738, -11.771], [2.193, 8.133, -11.777], [5.12, 0.277, -11.732], [5.121, 7.584, -11.647], [1.846, 2.392, -11.602], [3.593, 3.979, -11.602], [5.736, 3.838, -11.61], [0.771, 9.858, -11.379], [3.869, 9.36, -11.059], [0.252, 3.805, -11.007], [1.946, 6.8, -9.793], [5.771, 1.266, -9.576], [5.654, 6.799, -9.589], [3.816, 5.352, -9.589], [2.015, 1.474, -9.495], [7.599, 5.571, -9.369], [0.131, 10.907, -9.354], [3.827, 10.893, -9.207], [1.887, 8.04, -7.708], [5.716, 2.696, -7.702], [5.688, 8.093, -7.656], [1.918, 2.781, -7.609], [3.839, 4.081, -7.635], [7.627, 9.396, -7.608], [7.608, 4.089, -7.584], [3.774, 9.383, -7.496], [5.721, 6.754, -5.721], [5.719, 1.365, -5.744], [1.908, 6.733, -5.746], [1.893, 1.372, -5.724], [-0.001, -0.001, -5.716], [-0.005, 5.41, -5.68], [3.802, 0.038, -5.668], [3.826, 5.404, -5.715], [0.0, 9.429, -3.81], [0.0, 4.041, -3.81], [3.81, 9.429, -3.81], [3.81, 4.041, -3.81], [1.905, 2.694, -3.81], [1.905, 8.082, -3.81], [5.715, 2.694, -3.81], [5.715, 8.082, -3.81], [1.905, 1.347, -1.905], [1.905, 6.735, -1.905], [5.715, 1.347, -1.905], [5.715, 6.735, -1.905], [3.81, 5.388, -1.905], [3.81, 0.0, -1.905], [7.62, 5.388, -1.905], [7.62, 0.0, -1.905], [3.81, 4.041, 0.0], [3.81, 9.429, 0.0], [0.0, 4.041, 0.0], [0.0, 9.429, 0.0], [5.715, 8.082, 0.0], [5.715, 2.694, 0.0], [1.905, 8.082, 0.0], [1.905, 2.694, 0.0], [5.715, 6.735, 1.905], [5.715, 1.347, 1.905], [1.905, 6.735, 1.905], [1.905, 1.347, 1.905], [0.0, 0.0, 1.905], [0.0, 5.388, 1.905], [3.81, 0.0, 1.905], [3.81, 5.388, 1.905], [0.0, 9.429, 3.81], [0.0, 4.041, 3.81], [3.81, 9.429, 3.81], [3.81, 4.041, 3.81], [1.905, 2.694, 3.81], [1.905, 8.082, 3.81], [5.715, 2.694, 3.81], [5.715, 8.082, 3.81], [1.918, 1.386, 5.76], [1.918, 6.715, 5.714], [5.694, 1.374, 5.72], [5.706, 6.683, 5.662], [3.796, 5.334, 5.767], [3.796, 0.009, 5.719], [0.018, 5.372, 5.719], [0.006, 0.07, 5.652], [0.005, 9.417, 7.457], [0.019, 3.992, 7.616], [3.8, 9.432, 7.628], [5.711, 8.119, 7.478], [3.789, 4.046, 7.762], [5.699, 2.716, 7.645], [1.891, 8.079, 7.612], [1.924, 2.654, 7.758], [0.087, 10.76, 9.307], [0.041, 5.418, 9.42], [5.707, 6.716, 9.297], [3.705, 5.596, 9.548], [3.794, 10.748, 9.552], [5.768, 1.26, 9.459], [1.823, 6.855, 9.561], [1.922, 1.307, 9.719], [0.06, 9.286, 11.063], [5.797, 8.067, 11.147], [7.462, 4.412, 11.537], [6.129, 2.201, 11.515], [3.886, 9.613, 11.755], [1.672, 7.675, 12.013], [3.727, 5.692, 12.038], [1.68, 0.887, 12.205], [5.798, 5.729, 12.424], [4.003, 2.65, 12.382], [4.184, 7.707, 12.899], [4.257, 0.577, 13.032], [0.407, 5.852, 13.159], [0.248, 2.689, 13.091], [0.232, 9.659, 13.167], [2.642, 9.575, 13.681], [6.518, 0.672, 13.827], [6.505, 7.702, 13.863], [2.652, 5.948, 13.875], [2.584, 2.456, 13.951], [6.457, 4.279, 14.156], [4.957, 2.48, 14.498], [5.015, 9.537, 14.585], [1.144, 7.784, 14.565], [1.126, 0.649, 14.626], [4.935, 6.053, 14.748], [1.151, 4.217, 14.824], [3.425, 7.84, 15.38], [3.425, 0.595, 15.388], [3.416, 4.224, 15.458], [7.254, 9.598, 15.492], [7.214, 2.407, 15.48], [7.251, 6.048, 15.554], [5.702, 0.617, 16.169], [1.948, 9.596, 16.159], [5.731, 7.835, 16.276], [1.943, 6.07, 16.262], [5.674, 4.215, 16.328], [1.893, 2.375, 16.3], [0.418, 7.834, 17.053], [0.394, 0.606, 17.037], [0.404, 4.224, 17.108], [4.207, 6.043, 17.073], [4.212, 9.614, 17.003], [4.206, 2.39, 16.994], [6.51, 6.026, 17.896], [6.49, 9.625, 17.874], [6.516, 2.404, 17.834], [2.706, 7.83, 17.836], [2.698, 0.608, 17.833], [2.707, 4.218, 17.832], [5.009, 7.827, 18.626], [5.0, 0.618, 18.594], [5.002, 4.218, 18.646], [1.198, 6.026, 18.674], [1.186, 9.608, 18.598], [1.187, 2.422, 18.684], [3.501, 6.014, 19.43], [3.493, 9.6, 19.411], [3.497, 2.423, 19.404], [7.302, 7.824, 19.474], [7.302, 0.618, 19.443], [7.313, 4.226, 19.476], [1.968, 7.828, 20.25], [1.971, 0.628, 20.23], [1.965, 4.21, 20.229], [5.805, 6.029, 20.274], [5.797, 9.615, 20.296], [5.799, 2.4, 20.176]]}}], "notes_on_the_results": {"notes": ["in cell 1 the two interfaces together are rich in the semiconductor's anions, as the search could choose among a face's endings and add atoms; a real contact with fewer to draw on could have another barrier", "the search could add or remove atoms at the chemical potentials given, as if from a reservoir, and the interface energy includes what that gained; had the two crystals been their only source, with pure elements left over, the same cells would give 2.14 J/m², or less if those elements reacted in turn", "the calculated gap is 0.2 to 0.4 eV narrower than the measured one"]}, "run_times": ["structure search with the learned potential PET-MAD, 2 runs (177 to 189 atoms): 662 to 827 s each on 16 vCPUs (AMD EPYC, Intel Xeon).", "r²SCAN relaxation in our DFT code (189 atoms): 236 s on 16 vCPUs (AMD EPYC).", "r²SCAN single point in our DFT code (189 atoms): 921 s on 60 vCPUs (AMD EPYC)."]}